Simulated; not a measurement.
{"formula": "Ba2PtRhN2", "space_group": "Pmmm", "property": "Bader charges", "method": {"name": "r²SCAN, with Bader's analysis of the density", "program": "our DFT code", "known_error": "In our tests on over 100 crystals, our DFT code's and VASP's mean charges of an element differed by 0.01 e in the median, and by about 0.3 e at most, in perchlorates, where our DFT code's match a calculation with all the electrons."}, "notes": ["Sites are numbered by element in the order of the structure's list, and are given only where an element's atoms differ by 0.05 e or more.", "A Bader charge is not an oxidation state: in a salt it's usually smaller, and in an alloy it also counts how the atoms share the space.", "Our own script averages the atoms' charges, and gives any maximum of the density on a bond between two like atoms of a non-metal or metalloid to those atoms.", "Electrons between the atoms, as in an electride, count as an atom's unless the density has a maximum there.", "The values leave out spin–orbit coupling."], "values": {"mean_charges_e": {"Ba": 1.36, "Pt": -0.1, "Rh": -0.15, "N": -1.23}, "charges_of_unlike_sites_e": {"N1": -1.2, "N2": -1.27}, "mean_basin_volumes_Å3": {"Ba": 24.4, "Pt": 26.1, "Rh": 24.5, "N": 12.7}}, "structure": {"cell": {"a": 3.817, "b": 3.83, "c": 8.534}, "sites": [["Ba", "2q", 0, 0, 0.2559], ["Pt", "1f", 0.5, 0.5, 0], ["Rh", "1h", 0.5, 0.5, 0.5], ["N", "1b", 0.5, 0, 0], ["N", "1g", 0, 0.5, 0.5]], "relaxed_in": "r²SCAN", "starting_structure": "a calculated one from the Open Quantum Materials Database"}, "ground_state": {"method": "r²SCAN", "program": "our DFT code", "energy_above_hull_meV_per_atom": 7, "magnetic_order": "none"}, "run_times": {"this_property": ["Our DFT code, r²SCAN single point with Bader charges (6 atoms, 648 k-points): 20 s on 4 vCPUs (AMD EPYC)."]}}